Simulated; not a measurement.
{"series": "on α-cristobalite SiO₂(101) with 4.9 single silanols per nm²: Ti(C₅Me₅)(OMe)₃ binds at O–H and loses L as HL", "what_changes": "which ligand L reacts", "about": "These values are gathered from the members' own records, and the series may have further members that aren't given here. A pair of members is compared in the methods that have both. The methods disagree on it if two put it in opposite orders, each by more than any stated margin, and it's otherwise too close to tell if one is within that margin. Signs are counted likewise. A percentage is null where the mean size is within the margin. Agreement between methods doesn't show that they're right.", "quantities": [{"quantity": "the barrier from the lowest earlier minimum on the surface to the saddle, in eV", "methods_and_checks": ["Plane-wave PAW DFT on slabs in VASP 6.6.1, with no zero-point terms. A learned potential proposed the structures, r²SCAN+rVV10 converged them, and any other method is a single point on those. This sort of step missed our check against measurements. Against 4 measured apparent activation energies, of silanes with silica's OH and of water with Al–CH₃, with zero-point terms added, r²SCAN+rVV10 was off by 0.27 eV on average (31% of their mean size), and too low in 2. On the same structures the error was 0.26 eV (30%) in HSE06-D3(BJ), 0.28 eV (33%) in rev-vdW-DF2, 0.48 eV (56%) in RPBE. Of 5 differences over 0.3 eV between those cases, r²SCAN+rVV10 had the right sign in 3, and was off by 0.45 eV (55%) on average. One reference was measured in supercritical CO₂, and one is our slope through two measured rates. No barrier of a metal precursor, or on a nitride, was checked. As a rough test of energies, one molecule's ligand exchanges in r²SCAN+rVV10 released this share of a whole cycle's measured heat, which includes the film's condensation: 72% for Al₂O₃. These checks, and any counts of repeated searches, are from calculations in our DFT code, another code. On our DFT code's structures for 81 cases, VASP's barriers and energies differed from that code's by a mean 0.016 eV in r²SCAN+rVV10 (1.4% of their mean size), by 0.009 eV or less in HSE06-D3(BJ) and RPBE (under 1%), and by 0.031 eV in rev-vdW-DF2 (3%). In the 38 quickest of 64 cases that were repeated whole, r²SCAN+rVV10's values differed by a median 0.013 eV (1%). But three of those searches ended with another path or site, and had values up to fourfold, or 1.5 eV, apart. RPBE has no dispersion term, so can put a state that dispersion binds, as it does a large adsorbed molecule, far too high. The methods' agreement is therefore also counted without it. A value “on a cluster” is a hybrid's on the slab, corrected to the named method on a cluster that is cut from it, and so isn't independent of that hybrid's."], "members": [{"member": "C₅Me₅", "r²SCAN+rVV10": 1.19, "HSE06-D3(BJ)": 1.42, "rev-vdW-DF2": 1.18, "RPBE": 1.63, "ωB97M-V on a cluster": 1.46}, {"member": "OMe", "r²SCAN+rVV10": 0.3, "HSE06-D3(BJ)": 0.39, "rev-vdW-DF2": 0.34, "RPBE": 0.84, "ωB97M-V on a cluster": 0.4}], "agreement": {"margin": 0.03, "all methods but RPBE and ωB97M-V on a cluster": {"on_each_member's_sign": {"agree": 2, "disagree": 0}, "on_each_pair's_order": {"agree": 1, "disagree": 0}}, "all methods": {"on_each_member's_sign": {"agree": 2, "disagree": 0}, "on_each_pair's_order": {"agree": 1, "disagree": 0}}, "HSE06-D3(BJ) against r²SCAN+rVV10": {"on_each_member's_sign": {"agree": 2, "disagree": 0}, "on_each_pair's_order": {"agree": 1, "disagree": 0}, "mean_difference": 0.16, "mean_absolute_difference_as_percent_of_the_mean_size": 21.5, "mean_absolute_difference_in_changes_between_members_as_percent_of_their_mean_size": 15.7}, "rev-vdW-DF2 against r²SCAN+rVV10": {"on_each_member's_sign": {"agree": 2, "disagree": 0}, "on_each_pair's_order": {"agree": 1, "disagree": 0}, "mean_difference": 0.015, "mean_absolute_difference_as_percent_of_the_mean_size": 3.4, "mean_absolute_difference_in_changes_between_members_as_percent_of_their_mean_size": 5.6}, "RPBE against r²SCAN+rVV10": {"on_each_member's_sign": {"agree": 2, "disagree": 0}, "on_each_pair's_order": {"agree": 1, "disagree": 0}, "mean_difference": 0.49, "mean_absolute_difference_as_percent_of_the_mean_size": 65.8, "mean_absolute_difference_in_changes_between_members_as_percent_of_their_mean_size": 11.2}, "ωB97M-V on a cluster against r²SCAN+rVV10": {"on_each_member's_sign": {"agree": 2, "disagree": 0}, "on_each_pair's_order": {"agree": 1, "disagree": 0}, "mean_difference": 0.185, "mean_absolute_difference_as_percent_of_the_mean_size": 24.8, "mean_absolute_difference_in_changes_between_members_as_percent_of_their_mean_size": 19.1}}}, {"quantity": "the largest rise on the whole way from the reactants to the products, any desorption included, in eV", "methods_and_checks": ["Plane-wave PAW DFT on slabs in VASP 6.6.1, with no zero-point terms. A learned potential proposed the structures, r²SCAN+rVV10 converged them, and any other method is a single point on those. This sort of step missed our check against measurements. Against 4 measured apparent activation energies, of silanes with silica's OH and of water with Al–CH₃, with zero-point terms added, r²SCAN+rVV10 was off by 0.27 eV on average (31% of their mean size), and too low in 2. On the same structures the error was 0.26 eV (30%) in HSE06-D3(BJ), 0.28 eV (33%) in rev-vdW-DF2, 0.48 eV (56%) in RPBE. Of 5 differences over 0.3 eV between those cases, r²SCAN+rVV10 had the right sign in 3, and was off by 0.45 eV (55%) on average. One reference was measured in supercritical CO₂, and one is our slope through two measured rates. No barrier of a metal precursor, or on a nitride, was checked. As a rough test of energies, one molecule's ligand exchanges in r²SCAN+rVV10 released this share of a whole cycle's measured heat, which includes the film's condensation: 72% for Al₂O₃. These checks, and any counts of repeated searches, are from calculations in our DFT code, another code. On our DFT code's structures for 81 cases, VASP's barriers and energies differed from that code's by a mean 0.016 eV in r²SCAN+rVV10 (1.4% of their mean size), by 0.009 eV or less in HSE06-D3(BJ) and RPBE (under 1%), and by 0.031 eV in rev-vdW-DF2 (3%). In the 38 quickest of 64 cases that were repeated whole, r²SCAN+rVV10's values differed by a median 0.013 eV (1%). But three of those searches ended with another path or site, and had values up to fourfold, or 1.5 eV, apart. RPBE has no dispersion term, so can put a state that dispersion binds, as it does a large adsorbed molecule, far too high. The methods' agreement is therefore also counted without it. A value “on a cluster” is a hybrid's on the slab, corrected to the named method on a cluster that is cut from it, and so isn't independent of that hybrid's."], "members": [{"member": "C₅Me₅", "r²SCAN+rVV10": 1.19, "HSE06-D3(BJ)": 1.42, "rev-vdW-DF2": 1.18, "RPBE": 1.63, "ωB97M-V on a cluster": 1.46}, {"member": "OMe", "r²SCAN+rVV10": 0.59, "HSE06-D3(BJ)": 0.39, "rev-vdW-DF2": 0.44, "RPBE": 0.94, "ωB97M-V on a cluster": 0.5}], "agreement": {"margin": 0.03, "all methods but RPBE and ωB97M-V on a cluster": {"on_each_member's_sign": {"agree": 2, "disagree": 0}, "on_each_pair's_order": {"agree": 1, "disagree": 0}}, "all methods": {"on_each_member's_sign": {"agree": 2, "disagree": 0}, "on_each_pair's_order": {"agree": 1, "disagree": 0}}, "HSE06-D3(BJ) against r²SCAN+rVV10": {"on_each_member's_sign": {"agree": 2, "disagree": 0}, "on_each_pair's_order": {"agree": 1, "disagree": 0}, "mean_difference": 0.015, "mean_absolute_difference_as_percent_of_the_mean_size": 24.2, "mean_absolute_difference_in_changes_between_members_as_percent_of_their_mean_size": 71.7}, "rev-vdW-DF2 against r²SCAN+rVV10": {"on_each_member's_sign": {"agree": 2, "disagree": 0}, "on_each_pair's_order": {"agree": 1, "disagree": 0}, "mean_difference": -0.08, "mean_absolute_difference_as_percent_of_the_mean_size": 9.0, "mean_absolute_difference_in_changes_between_members_as_percent_of_their_mean_size": 23.3}, "RPBE against r²SCAN+rVV10": {"on_each_member's_sign": {"agree": 2, "disagree": 0}, "on_each_pair's_order": {"agree": 1, "disagree": 0}, "mean_difference": 0.395, "mean_absolute_difference_as_percent_of_the_mean_size": 44.4, "mean_absolute_difference_in_changes_between_members_as_percent_of_their_mean_size": 15.0}, "ωB97M-V on a cluster against r²SCAN+rVV10": {"on_each_member's_sign": {"agree": 2, "disagree": 0}, "on_each_pair's_order": {"agree": 1, "disagree": 0}, "mean_difference": 0.09, "mean_absolute_difference_as_percent_of_the_mean_size": 20.2, "mean_absolute_difference_in_changes_between_members_as_percent_of_their_mean_size": 60.0}}}, {"quantity": "the saddle's energy from the gas, in eV", "methods_and_checks": ["Plane-wave PAW DFT on slabs in VASP 6.6.1, with no zero-point terms. A learned potential proposed the structures, r²SCAN+rVV10 converged them, and any other method is a single point on those. This sort of step missed our check against measurements. Against 4 measured apparent activation energies, of silanes with silica's OH and of water with Al–CH₃, with zero-point terms added, r²SCAN+rVV10 was off by 0.27 eV on average (31% of their mean size), and too low in 2. On the same structures the error was 0.26 eV (30%) in HSE06-D3(BJ), 0.28 eV (33%) in rev-vdW-DF2, 0.48 eV (56%) in RPBE. Of 5 differences over 0.3 eV between those cases, r²SCAN+rVV10 had the right sign in 3, and was off by 0.45 eV (55%) on average. One reference was measured in supercritical CO₂, and one is our slope through two measured rates. No barrier of a metal precursor, or on a nitride, was checked. As a rough test of energies, one molecule's ligand exchanges in r²SCAN+rVV10 released this share of a whole cycle's measured heat, which includes the film's condensation: 72% for Al₂O₃. These checks, and any counts of repeated searches, are from calculations in our DFT code, another code. On our DFT code's structures for 81 cases, VASP's barriers and energies differed from that code's by a mean 0.016 eV in r²SCAN+rVV10 (1.4% of their mean size), by 0.009 eV or less in HSE06-D3(BJ) and RPBE (under 1%), and by 0.031 eV in rev-vdW-DF2 (3%). In the 38 quickest of 64 cases that were repeated whole, r²SCAN+rVV10's values differed by a median 0.013 eV (1%). But three of those searches ended with another path or site, and had values up to fourfold, or 1.5 eV, apart. RPBE has no dispersion term, so can put a state that dispersion binds, as it does a large adsorbed molecule, far too high. The methods' agreement is therefore also counted without it. A value “on a cluster” is a hybrid's on the slab, corrected to the named method on a cluster that is cut from it, and so isn't independent of that hybrid's."], "members": [{"member": "C₅Me₅", "r²SCAN+rVV10": -0.15, "HSE06-D3(BJ)": 0.03, "rev-vdW-DF2": -0.02, "RPBE": 1.64, "ωB97M-V on a cluster": 0.12}, {"member": "OMe", "r²SCAN+rVV10": -1.02, "HSE06-D3(BJ)": -0.95, "rev-vdW-DF2": -0.83, "RPBE": 0.94, "ωB97M-V on a cluster": -0.92}], "agreement": {"margin": 0.03, "all methods but RPBE and ωB97M-V on a cluster": {"on_each_member's_sign": {"agree": 1, "disagree": 0, "too_close_to_tell": 1}, "on_each_pair's_order": {"agree": 1, "disagree": 0}}, "all methods": {"on_each_member's_sign": {"agree": 0, "disagree": 2}, "on_each_pair's_order": {"agree": 1, "disagree": 0}}, "HSE06-D3(BJ) against r²SCAN+rVV10": {"on_each_member's_sign": {"agree": 1, "disagree": 0, "too_close_to_tell": 1}, "on_each_pair's_order": {"agree": 1, "disagree": 0}, "mean_difference": 0.125, "mean_absolute_difference_as_percent_of_the_mean_size": 21.4, "mean_absolute_difference_in_changes_between_members_as_percent_of_their_mean_size": 12.6}, "rev-vdW-DF2 against r²SCAN+rVV10": {"on_each_member's_sign": {"agree": 1, "disagree": 0, "too_close_to_tell": 1}, "on_each_pair's_order": {"agree": 1, "disagree": 0}, "mean_difference": 0.16, "mean_absolute_difference_as_percent_of_the_mean_size": 27.4, "mean_absolute_difference_in_changes_between_members_as_percent_of_their_mean_size": 6.9}, "RPBE against r²SCAN+rVV10": {"on_each_member's_sign": {"agree": 0, "disagree": 2}, "on_each_pair's_order": {"agree": 1, "disagree": 0}, "mean_difference": 1.88, "mean_absolute_difference_as_percent_of_the_mean_size": 320.5, "mean_absolute_difference_in_changes_between_members_as_percent_of_their_mean_size": 19.5}, "ωB97M-V on a cluster against r²SCAN+rVV10": {"on_each_member's_sign": {"agree": 1, "disagree": 1}, "on_each_pair's_order": {"agree": 1, "disagree": 0}, "mean_difference": 0.185, "mean_absolute_difference_as_percent_of_the_mean_size": 31.6, "mean_absolute_difference_in_changes_between_members_as_percent_of_their_mean_size": 19.5}}}, {"quantity": "the adsorption energy, in eV", "methods_and_checks": ["Plane-wave PAW DFT on slabs in VASP 6.6.1, with no zero-point terms. A learned potential proposed the structures, r²SCAN+rVV10 converged them, and any other method is a single point on those. This sort of step missed our check against measurements. Against 4 measured apparent activation energies, of silanes with silica's OH and of water with Al–CH₃, with zero-point terms added, r²SCAN+rVV10 was off by 0.27 eV on average (31% of their mean size), and too low in 2. On the same structures the error was 0.26 eV (30%) in HSE06-D3(BJ), 0.28 eV (33%) in rev-vdW-DF2, 0.48 eV (56%) in RPBE. Of 5 differences over 0.3 eV between those cases, r²SCAN+rVV10 had the right sign in 3, and was off by 0.45 eV (55%) on average. One reference was measured in supercritical CO₂, and one is our slope through two measured rates. No barrier of a metal precursor, or on a nitride, was checked. As a rough test of energies, one molecule's ligand exchanges in r²SCAN+rVV10 released this share of a whole cycle's measured heat, which includes the film's condensation: 72% for Al₂O₃. These checks, and any counts of repeated searches, are from calculations in our DFT code, another code. On our DFT code's structures for 81 cases, VASP's barriers and energies differed from that code's by a mean 0.016 eV in r²SCAN+rVV10 (1.4% of their mean size), by 0.009 eV or less in HSE06-D3(BJ) and RPBE (under 1%), and by 0.031 eV in rev-vdW-DF2 (3%). In the 38 quickest of 64 cases that were repeated whole, r²SCAN+rVV10's values differed by a median 0.013 eV (1%). But three of those searches ended with another path or site, and had values up to fourfold, or 1.5 eV, apart. RPBE has no dispersion term, so can put a state that dispersion binds, as it does a large adsorbed molecule, far too high. The methods' agreement is therefore also counted without it. A value “on a cluster” is a hybrid's on the slab, corrected to the named method on a cluster that is cut from it, and so isn't independent of that hybrid's."], "members": [{"member": "C₅Me₅", "r²SCAN+rVV10": -1.34, "HSE06-D3(BJ)": -1.39, "rev-vdW-DF2": -1.2, "RPBE": 0.0, "ωB97M-V on a cluster": -1.34}, {"member": "OMe", "r²SCAN+rVV10": -1.32, "HSE06-D3(BJ)": -1.33, "rev-vdW-DF2": -1.17, "RPBE": 0.1, "ωB97M-V on a cluster": -1.33}], "agreement": {"margin": 0.03, "all methods but RPBE and ωB97M-V on a cluster": {"on_each_member's_sign": {"agree": 2, "disagree": 0}, "on_each_pair's_order": {"agree": 0, "disagree": 0, "too_close_to_tell": 1}}, "all methods": {"on_each_member's_sign": {"agree": 0, "disagree": 1, "too_close_to_tell": 1}, "on_each_pair's_order": {"agree": 0, "disagree": 0, "too_close_to_tell": 1}}, "HSE06-D3(BJ) against r²SCAN+rVV10": {"on_each_member's_sign": {"agree": 2, "disagree": 0}, "on_each_pair's_order": {"agree": 0, "disagree": 0, "too_close_to_tell": 1}, "mean_difference": -0.03, "mean_absolute_difference_as_percent_of_the_mean_size": 2.3, "mean_absolute_difference_in_changes_between_members_as_percent_of_their_mean_size": null}, "rev-vdW-DF2 against r²SCAN+rVV10": {"on_each_member's_sign": {"agree": 2, "disagree": 0}, "on_each_pair's_order": {"agree": 0, "disagree": 0, "too_close_to_tell": 1}, "mean_difference": 0.145, "mean_absolute_difference_as_percent_of_the_mean_size": 10.9, "mean_absolute_difference_in_changes_between_members_as_percent_of_their_mean_size": null}, "RPBE against r²SCAN+rVV10": {"on_each_member's_sign": {"agree": 0, "disagree": 1, "too_close_to_tell": 1}, "on_each_pair's_order": {"agree": 0, "disagree": 0, "too_close_to_tell": 1}, "mean_difference": 1.38, "mean_absolute_difference_as_percent_of_the_mean_size": 103.8, "mean_absolute_difference_in_changes_between_members_as_percent_of_their_mean_size": null}, "ωB97M-V on a cluster against r²SCAN+rVV10": {"on_each_member's_sign": {"agree": 2, "disagree": 0}, "on_each_pair's_order": {"agree": 0, "disagree": 0, "too_close_to_tell": 1}, "mean_difference": -0.005, "mean_absolute_difference_as_percent_of_the_mean_size": 0.4, "mean_absolute_difference_in_changes_between_members_as_percent_of_their_mean_size": null}}}, {"quantity": "the reaction energy, in eV", "methods_and_checks": ["Plane-wave PAW DFT on slabs in VASP 6.6.1, with no zero-point terms. A learned potential proposed the structures, r²SCAN+rVV10 converged them, and any other method is a single point on those. This sort of step missed our check against measurements. Against 4 measured apparent activation energies, of silanes with silica's OH and of water with Al–CH₃, with zero-point terms added, r²SCAN+rVV10 was off by 0.27 eV on average (31% of their mean size), and too low in 2. On the same structures the error was 0.26 eV (30%) in HSE06-D3(BJ), 0.28 eV (33%) in rev-vdW-DF2, 0.48 eV (56%) in RPBE. Of 5 differences over 0.3 eV between those cases, r²SCAN+rVV10 had the right sign in 3, and was off by 0.45 eV (55%) on average. One reference was measured in supercritical CO₂, and one is our slope through two measured rates. No barrier of a metal precursor, or on a nitride, was checked. As a rough test of energies, one molecule's ligand exchanges in r²SCAN+rVV10 released this share of a whole cycle's measured heat, which includes the film's condensation: 72% for Al₂O₃. These checks, and any counts of repeated searches, are from calculations in our DFT code, another code. On our DFT code's structures for 81 cases, VASP's barriers and energies differed from that code's by a mean 0.016 eV in r²SCAN+rVV10 (1.4% of their mean size), by 0.009 eV or less in HSE06-D3(BJ) and RPBE (under 1%), and by 0.031 eV in rev-vdW-DF2 (3%). In the 38 quickest of 64 cases that were repeated whole, r²SCAN+rVV10's values differed by a median 0.013 eV (1%). But three of those searches ended with another path or site, and had values up to fourfold, or 1.5 eV, apart. RPBE has no dispersion term, so can put a state that dispersion binds, as it does a large adsorbed molecule, far too high. The methods' agreement is therefore also counted without it. A value “on a cluster” is a hybrid's on the slab, corrected to the named method on a cluster that is cut from it, and so isn't independent of that hybrid's."], "members": [{"member": "C₅Me₅", "note": "In RPBE another of its products lies lower.", "r²SCAN+rVV10": -0.77, "HSE06-D3(BJ)": -0.87, "rev-vdW-DF2": -0.72, "RPBE": -0.63}, {"member": "OMe", "r²SCAN+rVV10": -1.2, "HSE06-D3(BJ)": -1.39, "rev-vdW-DF2": -1.08, "RPBE": -0.05}], "agreement": {"margin": 0.03, "all methods but RPBE": {"on_each_member's_sign": {"agree": 2, "disagree": 0}, "on_each_pair's_order": {"agree": 1, "disagree": 0}}, "all methods": {"on_each_member's_sign": {"agree": 2, "disagree": 0}, "on_each_pair's_order": {"agree": 0, "disagree": 1}}, "HSE06-D3(BJ) against r²SCAN+rVV10": {"on_each_member's_sign": {"agree": 2, "disagree": 0}, "on_each_pair's_order": {"agree": 1, "disagree": 0}, "mean_difference": -0.145, "mean_absolute_difference_as_percent_of_the_mean_size": 14.7, "mean_absolute_difference_in_changes_between_members_as_percent_of_their_mean_size": 20.9}, "rev-vdW-DF2 against r²SCAN+rVV10": {"on_each_member's_sign": {"agree": 2, "disagree": 0}, "on_each_pair's_order": {"agree": 1, "disagree": 0}, "mean_difference": 0.085, "mean_absolute_difference_as_percent_of_the_mean_size": 8.6, "mean_absolute_difference_in_changes_between_members_as_percent_of_their_mean_size": 16.3}, "RPBE against r²SCAN+rVV10": {"on_each_member's_sign": {"agree": 2, "disagree": 0}, "on_each_pair's_order": {"agree": 0, "disagree": 1}, "mean_difference": 0.645, "mean_absolute_difference_as_percent_of_the_mean_size": 65.5, "mean_absolute_difference_in_changes_between_members_as_percent_of_their_mean_size": 234.9}}}]}